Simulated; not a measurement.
{"formula": "SrZnSnSe4", "space_group": "Ama2", "property": "orbital make-up of the electronic states", "method": {"name": "r²SCAN+rVV10, with Löwdin's projections of the states", "program": "our DFT code", "known_error": "In our tests on 61 crystals, our DFT code and VASP agreed within 0.05 eV on a centre and 1 point on a share nine times in ten, but another choice of orbitals often changes a share by 10 to 60% of itself, and typically moves a centre by 0.1 eV, or by 0.3 for an early metal's d and 0.7 for a metal's p."}, "notes": ["Our DFT code projects the states on free atoms' orbitals, made orthogonal by Löwdin's method, and our own script averages over energy, so counts and shares are approximate.", "A shell's centre is the mean energy of the middle 80% of its filled states, over all its element's atoms, and its marks are the means around their 10% and 90% points. Its count includes its share of the bonds, so a formally empty shell has one too.", "In our tests against measurement (in arXiv:1505.05245 and arXiv:2007.11150), r²SCAN put the d states of Zn and Cd 1.6 to 3.2 eV too high.", "Energies are from the valence-band top, and states are counted down to −17 eV. A shell may have gaps between its marks, so its centre is a mean and needn't be a level. Weight in a distant band can pull a mark far out, and the centre too.", "The shares of the highest filled and the lowest empty state are means over any states that are degenerate with them. Those within 0.3 eV can differ, since a flatter band nearby can outweigh that state.", "The rest of the states lies in shells that aren't named, such as most elements' outer s, or in no orbital, as between the atoms. Most metals' empty p shells aren't projected on, so their neighbours' counts and shares take in part of that weight.", "The empty d shell of Sr is projected on for the shares, and not for the counts.", "The d shell of Sr is wide enough to take in part of the neighbours' states, so its weight in the filled states can be too high.", "These states are calculated without spin–orbit coupling, which would split Se 4p and Sn 5p.", "The remaining notes are on the crystal's structure and ground state.", "The gap in r²SCAN+rVV10 is typically 20 to 30% too narrow, by our tests."], "structure": {"cell": {"a": 10.876, "b": 10.957, "c": 6.569}, "sites": [["Sr", "4a", 0, 0, 0], ["Zn", "4b", 0.25, 0.1503, 0.4306], ["Sn", "4b", 0.25, 0.2791, 0.9977], ["Se", "4b", 0.25, 0.0852, 0.7785], ["Se", "4b", 0.25, 0.4486, 0.7447], ["Se", "8c", 0.075, 0.2516, 0.2522]], "relaxed_in": "r²SCAN+rVV10", "starting_structure": "a calculated one, made by putting other elements into a structure from the Materials Project or the Crystallography Open Database and relaxing it with the learned potential PET-OMat"}, "values": {"filled_shells": {"Zn 3d": {"electrons_per_atom": 10.0, "centre_eV": -6.05, "lower_mark_eV": -6.3, "upper_mark_eV": -5.7}, "Sn 5s": {"electrons_per_atom": 1.3, "centre_eV": -7.77, "lower_mark_eV": -13.0, "upper_mark_eV": -5.0}, "Sn 5p": {"electrons_per_atom": 2.1, "centre_eV": null, "lower_mark_eV": null, "upper_mark_eV": -1.7}, "Se 4p": {"electrons_per_atom": 4.9, "centre_eV": -1.81, "lower_mark_eV": -4.5, "upper_mark_eV": -0.4}}, "shares_within_0.3_eV_of_the_valence_band_top_percent": {"Se 4p": 93, "Zn 3d": 2, "Sr 4d": 2, "Sn 5p": 1, "the rest": 2}, "shares_within_0.3_eV_of_the_conduction_band_bottom_percent": {"Se 4p": 48, "Sn 5s": 29, "Sr 4d": 7, "Sn 5p": 3, "the rest": 13}, "shares_of_the_highest_filled_state_percent": {"Se 4p": 95, "Zn 3d": 2, "Sr 4d": 1, "the rest": 2}, "shares_of_the_lowest_empty_state_percent": {"Sn 5s": 38, "Se 4p": 37, "Sr 4d": 16, "the rest": 9}}, "ground_state": {"method": "r²SCAN+rVV10", "program": "our DFT code", "energy_above_hull_meV_per_atom": 12, "magnetic_order": "none"}, "notes_on_the_results": {"notes": ["Part of Sn 5p lies far down, among the s bands, which pull its lower mark down to −12.3 eV, and can pull its centre too, which comes out at −5.11 eV, so neither is given as a value."]}, "run_times": {"this_property": ["Our DFT code, r²SCAN+rVV10 single point with density of states, 2 runs (14 atoms, 75 k-points, 500-point k-mesh for the density of states): 57 to 58 s each on 16 vCPUs (AMD EPYC).", "Of these, the runs added for the analysis of the shells (methods run: r²SCAN+rVV10) used 15 vCPU-minutes.", "Of these, the runs added for the analysis of the band edges (methods run: r²SCAN+rVV10) used 15 vCPU-minutes.", "A calculation may also rest on runs that weren't added for it."]}}